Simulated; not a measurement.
{"formula": "V2Se3", "space_group": "P2_1/m", "property": "relaxed structure and formation energy", "method": {"name": "r²SCAN", "program": "dft", "known_error": "On magnetic metals in our tests, it missed measured formation enthalpies by 0.08 eV per atom and volumes by 2% on average. Its competing phases and elements may have used any of our builds. Put on one zero, their energies agreed within 0.13 meV per atom in nine of ten, but about one magnetic run in fifty ended in another state."}, "notes": ["A learned potential took the relaxation's first steps, and DFT finished it. No distortion of lower symmetry was looked for, except any that an order of spins or orbitals brings, so the crystal may be unstable against one.", "The hull is built from a list of measured and predicted phases of these elements, in the same method. Most of those were relaxed by a learned potential and then loosely by DFT, which in a few left the potential's cell as it was.", "In our tests the cohesive energies of 22 transition metals missed by 0.4 eV per atom on average, and a compound carries its elements' errors in proportion.", "A label such as V1 counts that element's sites, in the structure's order.", "The formation energy is relative to bcc V and trigonal Se.", "r²SCAN can give a metal moments that are too large, or that the real one lacks, and can choose the wrong order.", "r²SCAN's large moments on V made several metals' volumes over 5% too large in our tests."], "caution": "Some of these results are doubtful; see the notes after them.", "values": {"formation_energy_eV_per_atom": -0.991, "energy_above_hull_meV_per_atom": 12, "cohesive_energy_eV_per_atom": 4.38, "band_gap_eV": 0.0, "states_at_fermi_level_per_eV_per_atom": 0.04, "unenhanced_sommerfeld_coefficient_mJ_per_K2_per_mol_of_atoms": 0.09, "density_g_per_cm3": 5.62, "volume_Å3_per_atom": 20.03, "magnetic_order": "ferrimagnetic", "kind_of_order_is_decided_in_this_method": false, "net_moment_μB_per_formula_unit": 0.0, "dimensions_of_bonding": 3, "is_polar": false, "nearest_neighbours_Å": {"V–Se": 2.39}, "neighbours": {"V1": "6 Se (1 at 2.39, 2 at 2.50 and 3 at 2.69 Å) and 3 V (1 at 3.16 and 2 at 3.19 Å) [VSe₆ octahedron, uneven bonds, angles 83 to 99°]", "V2": "6 Se at 2.44 to 2.72 Å and 3 V (1 at 3.16 and 2 at 3.21 Å) [VSe₆ octahedron, uneven bonds, angles 79 to 99°]", "Se1": "4 V (1 at 2.44, 2 at 2.52 and 1 at 2.69 Å)", "Se2": "3 V (1 at 2.39 and 2 at 2.50 Å)", "Se3": "5 V (2 at 2.63, 2 at 2.69 and 1 at 2.72 Å)"}, "lowest_mixture_of_other_formulas": [{"formula": "V5Se8", "space_group": "C2/m", "share_of_atoms": 0.65, "formation_energy_eV_per_atom": -0.98, "structure_is_from": "the Materials Project"}, {"formula": "V3Se4", "space_group": "C2/m", "share_of_atoms": 0.35, "formation_energy_eV_per_atom": -1.047, "structure_is_from": "the Materials Project"}], "energy_above_that_mixture_meV_per_atom": 12}, "structure": {"cell": {"a": 6.329, "b": 3.648, "c": 8.92, "beta": 103.43}, "sites": [["V", "2e", 0.1126, 0.25, 0.143], ["V", "2e", 0.2931, 0.25, 0.5048], ["Se", "2e", 0.5211, 0.25, 0.3183], ["Se", "2e", 0.7433, 0.25, -0.002], ["Se", "2e", 0.9645, 0.25, 0.6541]], "relaxed_in": "r²SCAN", "before_relaxation": {"source": "a calculated one from the Open Quantum Materials Database", "space_group": "P2_1/m", "cell": {"a": 6.367, "b": 3.325, "c": 8.8, "beta": 104.58}, "sites": [["V", "2e", 0.1169, 0.25, 0.141], ["V", "2e", 0.3163, 0.25, 0.5006], ["Se", "2e", 0.5193, 0.25, 0.3032], ["Se", "2e", 0.7401, 0.25, 0.0118], ["Se", "2e", 0.9686, 0.25, 0.6556]]}}, "notes_on_the_results": {"notes": ["The states at the Fermi level are averaged over about 0.1 eV. Its bands overlap so little that this average may be what gives it most of them, so they and the Sommerfeld coefficient are only rough.", "Another order lies about as low in the rougher runs, and the net moment is small, so the kind of order isn't decided.", "Through its 6 Se, V1 shares a face with 1 V, edges with 4 V, and corners with 6 V (V–Se–V 127 to 130°). Through its 6 Se, V2 shares a face with 1 V, edges with 6 V, and corners with 6 V (V–Se–V 127 to 130°).", "Another structure of this formula, one built by analogy in space group P-1, lies 8 meV per atom below the crystal. That structure has a formation energy of −0.999 eV per atom and 20.3 Å³ per atom, and is listed with 20 atoms in its primitive cell. On its own mesh of k-points, that structure's gap is 0.1 eV in r²SCAN (a full calculation may find another magnetic order, and a gap that differs by about 1 eV).", "The relaxed crystal is itself among the listed phases, one built by analogy.", "Its opposed V moments are equal, as in an antiferromagnet, and it counts as ferrimagnetic only because no symmetry relates their sites.", "It has no gap, as the valence and conduction bands overlap, by at least 0.04 eV.", "Its bands, in r²SCAN, touch or overlap only slightly, and that functional can close a real gap."]}, "run_times": {"relaxation_and_ground_state": ["The learned potential PET-OMat, first guess at the structure, which DFT may not use (10 atoms): 11 s on 4 vCPUs (AMD EPYC).", "r²SCAN single point, 2 runs (10 atoms): 12 s (48 k-points, spin-polarised) and 15 s (216 k-points, light settings) on 4 vCPUs (AMD EPYC).", "r²SCAN single point, 38 runs (spin-polarised): from 7 s (10 atoms, 270 k-points, light settings) to 26 s (20 atoms, 120 k-points, light settings) on 16 vCPUs, summing to 9.8 min.", "r²SCAN relaxation (10 atoms, 210 k-points, spin-polarised, 9 steps): 3.4 min on 16 vCPUs (Intel Xeon).", "r²SCAN relaxation, 4 runs (spin-polarised): from 11 s (10 atoms, 180 k-points, 2 steps) to 60 s (10 atoms, 180 k-points, 6 steps) on 16 vCPUs, summing to 2.0 min.", "r²SCAN single point with band energies, 5 runs (10 atoms, 432 k-points, spin-polarised): from 15 s (bands at 10 k-points) to 39 s (bands at 317 k-points) on 16 vCPUs, summing to 1.9 min.", "Together these used 4.6 vCPU-hours."]}}